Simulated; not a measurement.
{"formula": "SnS2", "space_group": "P-3m1", "property": "point defect", "of": {"defect": "Sn on S's site"}, "method": {"name": "r²SCAN+rVV10 supercell at one k-point, searched from several starting structures in PBEsol, corrected for its size, and set against HSE06's band edges", "program": "VASP 6.6.1, with our DFT code for the band edges and the permittivity, and pydefect 0.10.1 for the correction", "known_error": "This sort of defect wasn't checked systematically, but donors' levels deeper than 0.1 eV were 0.4 eV from measured ones on average, and anion vacancies' 0.6 eV; formation energies were 0.5 eV off for Schottky and Frenkel pairs, nearly all in halides, and a like calculation of neutral oxygen vacancies was 0.8 eV off."}, "notes": ["Charges from +4 to −2 were calculated, in a supercell of 54 atoms whose images lie 11.0 Å apart. There, at one mean-value k-point, away from Γ, VASP relaxed 19 defect structures with PBEsol, and then, with r²SCAN+rVV10, the best at each charge that the defect held. A relaxation stops, often at its first step in the second functional, once it is predicted to gain under 4 meV more in the first or 8 meV in the second, and that gain is counted. One that runs out of steps may have up to 50 meV left. The size correction (after Kumagai and Oba) uses a static permittivity of 5.6 to 17.0 by axis.", "The remaining notes are on the crystal's structure and ground state.", "The gap in r²SCAN+rVV10 is typically 20 to 30% too narrow, by our tests."], "caution": "Some of these results are doubtful; see the notes after them.", "values": {"host_band_gap_eV": 2.32, "stable_charges": [4, 2, 0, -1, -2], "further_charges_may_be_stable": true, "transition_levels": [{"charges": "+4/+2", "above_valence_band_eV": 1.47, "below_conduction_band_eV": 0.85}, {"charges": "+2/0", "above_valence_band_eV": 1.76, "below_conduction_band_eV": 0.56}, {"charges": "0/-1", "above_valence_band_eV": 2.27, "below_conduction_band_eV": 0.05}, {"charges": "-1/-2", "above_valence_band_eV": 2.28, "below_conduction_band_eV": 0.04}], "formation_energy_with_fermi_level_at_valence_band_top_eV": {"+4": -4.14, "+3": -2.64, "+2": -1.21, "+1": 0.64, "0": 2.31, "-1": 4.58, "-2": 6.86}, "formation_energy_with_fermi_level_in_mid_gap_eV": null, "growth_for_these_energies": {"favours_the_defect": "most", "chemical_potentials_from_elements_at_0_K_eV": {"Sn": -0.53, "S": -0.52}, "in_equilibrium_with": ["solid Sn₂S₃ from the Materials Project"]}, "opposite_growth": {"chemical_potentials_from_elements_at_0_K_eV": {"Sn": -1.56, "S": 0.0}, "in_equilibrium_with": ["elemental S"], "adds_to_formation_energy_eV": 1.55}, "unpaired_electrons": {"+4": 0, "+2": 0, "0": 0, "-1": 1, "-2": 0}, "capture_of_a_carrier": {"charge_before": 2, "captures": "hole", "zero_phonon_line_eV": 1.43, "relaxation_energy_eV": 0.53, "mean_phonon_energy_meV": 24, "huang_rhys_factor": 22.1, "classical_barrier_to_nonradiative_capture_eV": 0.38, "emission_peak_if_radiative_eV": 0.89, "emission_width_at_300_K_eV": 0.4}}, "structure": {"cell": {"a": 3.661, "c": 5.965}, "sites": [["Sn", "1a", 0, 0, 0], ["S", "2d", "1/3", "2/3", 0.2455]], "relaxed_in": "r²SCAN+rVV10", "starting_structure": "a measured one from the Crystallography Open Database"}, "ground_state": {"method": "r²SCAN+rVV10", "program": "our DFT code", "energy_above_hull_meV_per_atom": 0, "magnetic_order": "none"}, "notes_on_the_results": {"notes": ["Aligned by the mean electrostatic potential, HSE06's valence-band top lies 0.39 eV below r²SCAN+rVV10's, and its conduction-band bottom 0.19 eV above r²SCAN+rVV10's, whose gap is 1.74 eV with the supercell's settings. These values leave out spin–orbit coupling, which hardly changes the ground state's gap. Unless it is said below, a deep level stays put while those edges move, so its depth changes by that edge's shift.", "The level (+4/+2) takes more than one electron at once, but there the charge +3 lies 0.04 eV higher, so near that a negative U isn't shown. The level (+2/0) takes more than one electron at once, but there the charge +1 lies 0.09 eV higher, so near that a negative U isn't shown.", "At a charge of −2, it has 3 Sn at 2.89 Å and 3 S at 3.25 Å, where S had 3 Sn at 2.57 Å, and lies 0.6 Å off the site. At a charge of −1, with one unpaired electron and 67% of the atoms' spin on two Sn and three S, it has 3 Sn at 2.92 to 3.13 Å and 3 S at 3.12 to 3.21 Å, where S had 3 Sn at 2.57 Å, and lies 0.7 Å off the site. At a charge of 0, it has 3 S at 2.71 to 3.00 Å and 2 Sn at 3.01 Å, where S had 3 Sn at 2.57 Å (of which 1 Sn is now 3.77 Å away), and lies 1.0 Å off the site. At a charge of +2, it has 3 S at 2.67 to 2.81 Å and 1 Sn at 3.23 Å, where S had 3 Sn at 2.57 Å (of which 2 Sn are now 3.77 to 3.85 Å away), and lies 1.3 Å off the site. At a charge of +4, it has 3 S at 2.59 Å, where S had 3 Sn at 2.57 Å (of which 3 Sn are now 3.83 Å away), and lies 1.4 Å off the site.", "At a charge of +2 the defect can capture a hole from the valence-band top, which frees 1.43 eV. The atoms then move, by 4.6 amu^½ Å in mass-weighted distance, and give 0.53 eV to phonons, so the emission peaks at 0.89 eV. Of that relaxation, 0.21 eV is the correction for the cell's size, mostly for the ions' polarisation beyond it. The motion and its forces are only those within the cell. By the forces that set off that motion, the phonons' mean energy is 24 meV, and so the Huang–Rhys factor is 22. That makes the band 0.27 eV wide at half its height in the cold, and 0.40 eV at 300 K. The two states' parabolas cross 0.38 eV up, which is the classical barrier to capture without light. Any error in HSE06's gap passes into these energies. This capture is at the level (+3/+2), 1.43 eV above the valence-band top and 0.89 eV below the conduction-band bottom. That isn't among the levels above, since the state at a charge of +3 misses being stable by 0.04 eV where it comes nearest. In that state, with one unpaired electron and 59% of the atoms' spin on one Sn and three S, it has 3 S at 2.62 to 2.68 Å, where S had 3 Sn at 2.57 Å (of which 3 Sn are now 3.51 to 3.83 Å away), and lies 1.3 Å off the site. Stiff modes rule the phonons' mean energy, so the Huang–Rhys factor is a lower bound. In our tests in GaN, this method's emission peaks were 0.15 to 0.9 eV too low.", "That near the conduction-band bottom, and at so high a charge, (−1/−2) may not lie in the gap at all, given the error of the correction for the cell's size. Not every starting structure settled in the search for a distortion that traps an electron at a charge of +2, so a lower state at a charge of +1 may have been missed.", "These numbers aren't settled, and are only for information. In mid-gap the formation energy came out at 0.50 eV.", "With the Fermi level less than 1.04 eV above the valence-band top its energy is below zero, so it would form until it had pushed the Fermi level back.", "The level (0/−1) lies inside r²SCAN's own conduction band, and would leave the gap if it moved with that edge to HSE06's. The level (−1/−2) lies inside r²SCAN's own conduction band, and would leave the gap if it moved with that edge to HSE06's. The charge −1 is stable by only 0.01 eV, which is within this method's error, so it may not be stable at all. No charge more positive than +4 was calculated, though it may reach one, so a level may be missing, and the formation energy too high. Only the nearest neighbours are listed, so longer bonds may be left out."]}, "run_times": {"this_property": ["Our DFT code, r²SCAN single point, 2 runs (3 atoms): 3 s (196 k-points) and 4 s (700 k-points) on 4 vCPUs.", "Our DFT code, r²SCAN single point with band energies, 4 runs (3 atoms): from 3 s (196 k-points, bands at 32 k-points) to 7 s (288 k-points, bands at 4 k-points) on 4 vCPUs, summing to 18 s.", "Our DFT code, HSE06 single point with band energies (3 atoms, 196 k-points, bands at 3 k-points): 13 s on 16 vCPUs (AMD EPYC).", "Our DFT code, r²SCAN DFPT Γ-point phonons, permittivity and Born charges with their ground state (3 atoms, 243 k-points, further k-points of its own for the field's response): 20 s on 4 vCPUs (AMD EPYC).", "pydefect, finite-size charge corrections, 24 runs: 2 to 3 s each on 4 vCPUs, summing to 60 s.", "Its runs, timed or not, include those on the perfect crystal, and any on an element, but not those behind its hull of competing phases."]}}